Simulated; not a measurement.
{"material": "amorphous Hf₅₁Nb₃₁Y₁₈ oxide", "family": "amorphous high-κ oxides", "design": {"base": "Hf", "second": "Nb", "second_percent": 31, "third": "Y", "third_percent": 18, "fourth": null, "fourth_percent": 0, "nitrogen": 0}, "nominal_atomic_percent": {"Hf": 16.64, "Nb": 10.11, "O": 67.37, "Y": 5.87}, "method": "One cell of this glass, which learned potentials quenched from the melt and DFT then relaxed. One cell's values scatter about the glass's. Springs kept the hot anions from pairing. So fast a quench leaves more disorder than a real glass has, and the composition may really crystallise or unmix. VASP then calculated the cells in r²SCAN+rVV10 at one k-point, without spin. A cell counts as relaxed if no force is over 0.15 eV/Å. A learned potential proposes how the ions follow a strain or a field, and directions in which it slides are pinned. That can leave one cell's modulus a fifth too high. The moduli are Voigt's averages, an upper bound. Neighbours are counted within 1.32 times the cation's usual distance to its three nearest anions, and their means are over the cations. The mean bond length averages each kind of bond's median. The formation energy is from the elements' crystals and molecules, whose runs had their own cutoff and k-meshes, with no correction. The electrons' responses are plain r²SCAN's. The spectrum is of independent electrons on a finer mesh, with the empty bands raised by HSE06's shift. Tauc's line is fitted where α is 30,000 to 200,000 per cm, and no gap is given where it ends well below the cells' lowest transitions. The index is at 633 nm, from ε∞ in a finite field, with that spectrum's dispersion.", "check_against_measurements": {"summary": "Against measurements on dense films and bulk glasses of oxides and oxynitrides, this method's mean error, and its root-mean-square error in a change, were: density 1% low and 5% (45 cases); Young's modulus 18% low and 21% (29 cases); index 1% high and 3% (34 cases); dielectric constant κ 3% low and 37% (76 cases); Tauc gap 13% low and 23% (31 cases, and 1 with no value). Over amorphous materials of all sorts, they were 1% high and 2% for 50 bond lengths, and 1% high and 13% for 53 coordination numbers. No formation energy or thermal conductivity was compared.", "properties": {"density": {"bar": "met", "least_change_taken_as_resolved": "12%"}, "Young's modulus": {"bar": "missed, with an error in a change of 21% (23% among films), against a bar of 11% and 64% for predicting no change", "least_change_taken_as_resolved": "26%"}, "refractive index": {"bar": "missed, with an error in a change of 4.1% among films, against a bar of 3.5% and 19% for predicting no change", "least_change_taken_as_resolved": "7%"}, "dielectric constant κ": {"bar": "missed, with an error in a change of 37% (45% among films), against a bar of 15% and 90% for predicting no change", "least_change_taken_as_resolved": "57%"}, "Tauc gap": {"bar": "missed, with an error in a change of 23%, against a bar of 9% and 39% for predicting no change", "least_change_taken_as_resolved": "26%"}, "mean bond length": {"bar": "missed, with an error in a change of 2.7% among films, against a bar of 2% and 22% for predicting no change", "least_change_taken_as_resolved": "4%"}, "mean coordination number": {"bar": "missed, with an error in a change of 13% (15% among films), against a bar of 10% and 69% for predicting no change", "least_change_taken_as_resolved": "17%"}}}, "atoms_in_the_cell": {"Hf": 17, "Nb": 10, "O": 68, "Y": 6}, "density_g_per_cm3": 7.252, "youngs_modulus_gpa": 130.018, "mean_coordination": 6.333, "mean_bond_length_angstrom": 2.115, "formation_energy_ev_per_atom": -3.486, "static_dielectric_constant": 19.443, "refractive_index": 2.143, "tauc_gap_ev": 4.397, "bulk_modulus_gpa": 117.795, "shear_modulus_gpa": 49.397, "electronic_dielectric_constant": 4.42, "hse06_gap_between_levels_at_gamma_ev": 4.16, "failures": [], "structure_from_the_learned_potential": {"cubic_cell_side_angstrom": 10.893, "positions_angstrom": {"Hf": [[2.786, 7.381, 7.84], [7.989, 10.133, 3.266], [6.45, 4.812, 1.082], [6.403, 7.206, 3.576], [8.617, 4.782, 5.518], [1.909, 9.958, 0.893], [7.726, 3.936, 8.844], [5.85, 7.126, 9.14], [0.39, 6.051, 4.286], [0.751, 9.791, 7.179], [3.815, 4.313, 7.497], [0.251, 2.298, 7.418], [10.431, 4.397, 1.598], [0.211, 7.993, 9.912], [3.688, 5.613, 4.406], [9.208, 2.303, 3.78], [0.555, 4.713, 9.434]], "Nb": [[8.235, 1.083, 6.61], [1.938, 2.865, 3.975], [8.86, 7.001, 1.373], [10.695, 1.315, 0.154], [5.428, 9.247, 0.845], [5.124, 1.686, 9.019], [3.106, 0.917, 6.21], [7.351, 1.66, 0.962], [3.213, 6.385, 0.613], [0.114, 10.489, 4.042]], "O": [[3.414, 1.615, 4.34], [6.945, 5.56, 9.963], [7.739, 6.461, 4.878], [7.671, 3.576, 4.228], [4.676, 4.238, 5.61], [1.593, 2.386, 5.882], [7.631, 3.277, 10.873], [6.716, 1.358, 5.635], [7.637, 4.901, 7.167], [9.168, 8.213, 10.841], [6.91, 10.309, 1.504], [8.48, 5.078, 1.664], [1.595, 9.723, 2.838], [0.102, 3.281, 10.877], [9.485, 2.726, 5.996], [3.326, 6.386, 2.365], [10.45, 9.136, 5.292], [1.272, 3.502, 2.27], [8.413, 8.135, 2.817], [10.249, 0.515, 7.033], [1.822, 7.888, 0.409], [4.761, 7.341, 4.804], [9.082, 0.401, 4.682], [2.104, 8.495, 6.366], [0.111, 1.423, 9.3], [4.193, 10.371, 5.624], [3.903, 10.247, 0.59], [10.33, 5.935, 10.837], [3.588, 3.695, 3.132], [1.831, 3.744, 8.188], [6.517, 8.881, 10.116], [5.666, 3.516, 8.581], [6.86, 6.922, 1.417], [9.507, 2.447, 1.745], [6.199, 1.015, 10.512], [1.627, 10.644, 5.262], [0.191, 10.049, 10.784], [7.106, 9.1, 4.787], [10.52, 6.463, 2.442], [9.929, 3.838, 8.419], [8.828, 0.67, 10.863], [1.894, 0.557, 7.636], [7.812, 1.936, 8.232], [4.527, 4.876, 0.515], [10.156, 4.245, 3.81], [2.027, 7.065, 4.246], [4.123, 5.869, 8.81], [7.545, 1.285, 2.911], [10.04, 8.748, 8.244], [10.132, 6.201, 5.882], [5.706, 5.335, 3.16], [5.912, 2.854, 1.749], [3.018, 5.884, 6.484], [4.02, 2.226, 7.215], [5.179, 0.097, 8.139], [1.785, 4.622, 4.67], [4.543, 8.265, 8.004], [9.879, 10.275, 2.525], [3.655, 2.024, 10.029], [4.585, 7.591, 10.868], [1.061, 6.522, 8.746], [5.103, 8.671, 2.597], [2.022, 4.975, 0.081], [1.546, 1.088, 0.991], [7.905, 10.212, 7.268], [0.347, 1.545, 3.769], [7.125, 7.757, 7.738], [1.684, 8.959, 8.824]], "Y": [[3.113, 8.899, 4.356], [8.732, 8.006, 6.277], [3.103, 3.171, 0.92], [8.365, 9.836, 9.47], [5.585, 2.898, 4.065], [5.827, 9.455, 6.72]]}}, "structure_relaxed_by_dft": {"cubic_cell_side_angstrom": 10.854, "positions_angstrom": {"Hf": [[2.799, 7.403, 7.851], [7.973, 10.108, 3.236], [6.442, 4.764, 1.102], [6.418, 7.165, 3.532], [8.575, 4.744, 5.541], [1.856, 9.933, 0.853], [7.71, 3.888, 8.836], [5.875, 7.096, 9.106], [0.374, 6.018, 4.33], [0.773, 9.76, 7.159], [3.785, 4.356, 7.478], [0.254, 2.273, 7.409], [10.488, 4.394, 1.62], [0.191, 7.956, 9.878], [3.67, 5.599, 4.41], [9.197, 2.305, 3.744], [0.554, 4.717, 9.398]], "Nb": [[8.203, 1.06, 6.582], [1.969, 2.833, 4.068], [8.857, 6.949, 1.344], [10.617, 1.359, 0.209], [5.389, 9.233, 0.771], [4.942, 1.662, 8.912], [3.221, 0.803, 6.273], [7.116, 1.551, 0.912], [3.209, 6.373, 0.607], [0.159, 10.462, 4.038]], "O": [[3.492, 1.653, 4.423], [6.957, 5.508, 9.938], [7.749, 6.423, 4.834], [7.665, 3.557, 4.206], [4.706, 4.289, 5.623], [1.618, 2.343, 5.915], [7.53, 3.182, 0.01], [6.676, 1.366, 5.622], [7.497, 4.792, 7.137], [9.113, 8.176, 10.773], [6.865, 10.304, 1.476], [8.5, 5.024, 1.598], [1.594, 9.701, 2.808], [0.127, 3.297, 10.829], [9.462, 2.71, 5.995], [3.374, 6.422, 2.366], [10.464, 9.088, 5.263], [1.327, 3.501, 2.326], [8.376, 8.126, 2.765], [10.21, 0.48, 6.992], [1.811, 7.865, 0.411], [4.787, 7.311, 4.764], [9.039, 0.402, 4.668], [2.185, 8.525, 6.356], [0.011, 1.418, 9.28], [4.271, 10.298, 5.392], [3.844, 10.215, 0.537], [10.322, 5.965, 10.799], [3.597, 3.738, 3.198], [1.805, 3.752, 8.156], [6.542, 8.866, 10.042], [5.618, 3.437, 8.62], [6.854, 6.855, 1.382], [9.634, 2.466, 1.773], [6.063, 0.845, 10.319], [1.688, 10.642, 5.245], [0.12, 10.005, 10.736], [7.117, 9.055, 4.758], [10.496, 6.455, 2.461], [9.857, 3.867, 8.41], [8.742, 0.719, 0.049], [1.886, 0.558, 7.642], [7.817, 1.891, 8.224], [4.525, 4.877, 0.522], [10.133, 4.248, 3.826], [2.017, 7.023, 4.259], [4.108, 5.871, 8.829], [7.544, 1.298, 2.838], [10.019, 8.723, 8.195], [10.092, 6.156, 5.939], [5.756, 5.267, 3.113], [5.708, 2.73, 1.694], [3.018, 5.919, 6.48], [3.959, 2.333, 7.159], [4.681, 0.14, 7.804], [1.771, 4.595, 4.745], [4.569, 8.261, 8.021], [9.872, 10.296, 2.513], [3.552, 2.046, 9.973], [4.587, 7.582, 10.816], [1.083, 6.516, 8.711], [5.128, 8.655, 2.532], [2.007, 4.961, 0.127], [1.517, 1.094, 0.992], [7.808, 10.168, 7.282], [0.373, 1.554, 3.804], [7.09, 7.641, 7.64], [1.692, 8.955, 8.83]], "Y": [[3.139, 8.843, 4.252], [8.715, 7.986, 6.255], [3.145, 3.164, 1.001], [8.412, 9.879, 9.463], [5.567, 2.901, 4.095], [5.78, 9.379, 6.636]]}}, "run_times": ["melt and quench on the learned potential PET-MAD-S 1.6 (with VASP's single points, to correct its pressure), 6 runs (98 to 102 atoms): 7,016 to 7,883 s each on 4 vCPUs (AMD EPYC, Intel Xeon).", "r²SCAN+rVV10 relaxation in VASP, 6 runs (98 to 102 atoms): 342 to 1,866 s each on 16 vCPUs (AMD EPYC, Intel Xeon).", "r²SCAN response to a field in VASP, 4 runs (98 to 101 atoms): 1,507 to 2,991 s each on 16 vCPUs (AMD EPYC, Intel Xeon).", "r²SCAN+rVV10 force constants in VASP, 4 runs (98 to 101 atoms): 519 to 1,521 s each on 16 vCPUs (AMD EPYC, Intel Xeon).", "r²SCAN+rVV10 elastic constants in VASP, 6 runs (98 to 102 atoms): 825 to 1,731 s each on 16 vCPUs (AMD EPYC, Intel Xeon).", "HSE06 levels in VASP, 4 runs (98 to 101 atoms): 334 to 445 s each on 16 vCPUs (AMD EPYC).", "r²SCAN optical spectrum in VASP, 4 runs (98 to 101 atoms): 657 to 1,102 s each on 16 vCPUs (AMD EPYC, Intel Xeon)."]}